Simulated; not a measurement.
{"material": "amorphous Sb₁₉As₁₂Te₃₈Se₃₁", "nominal_atomic_percent": {"As": 12.0, "Sb": 19.0, "Se": 31.0, "Te": 38.0}, "how_its_cells_were_made": "A learned potential (a NEP) cooled 6 melts of about 100 atoms (starting temperature 1200 K) at 0.7 K/ps, under 0.3 GPa, and another, PET-MAD, annealed them. VASP, in r²SCAN+rVV10 without spin, then relaxed each glass's atoms and volume at 0 K. The melts were cooled under a load, which was chosen to bring six trial glasses near their measured densities. So fast a quench leaves more disorder than a real glass has, and the composition may really crystallise or unmix.", "cell": "Number 2 of 6. One cell's values scatter about the glass's.", "atoms_in_the_cell": {"As": 12, "Sb": 20, "Se": 32, "Te": 39}, "structure": {"method": "A learned potential's quench, last relaxed in r²SCAN+rVV10 by our DFT code.", "cubic_cell_side_angstrom": 14.957, "positions_angstrom": {"As": [[4.92, 7.6, 0.76], [0.59, 6.6, 1.59], [6.81, 6.94, 9.81], [13.77, 13.37, 3.0], [3.88, 11.35, 3.9], [1.25, 8.12, 10.69], [2.12, 2.79, 8.79], [0.82, 9.3, 3.97], [5.35, 13.35, 3.81], [6.62, 1.3, 13.74], [11.04, 0.09, 14.12], [11.49, 7.09, 1.03]], "Sb": [[1.43, 11.4, 10.36], [2.89, 2.18, 13.11], [3.69, 1.0, 5.51], [10.46, 3.19, 0.8], [10.59, 5.71, 11.74], [13.21, 4.46, 6.43], [11.89, 10.59, 4.89], [12.55, 14.68, 6.19], [7.14, 4.53, 1.04], [7.59, 3.19, 4.57], [5.3, 0.57, 10.21], [8.8, 14.54, 4.48], [13.68, 10.24, 1.03], [9.21, 11.88, 14.9], [9.27, 7.09, 4.35], [0.29, 2.2, 4.31], [9.07, 3.86, 8.8], [8.07, 12.88, 11.08], [13.34, 3.31, 13.16], [10.06, 7.59, 7.71]], "Se": [[4.65, 0.06, 13.15], [11.93, 11.96, 2.25], [1.83, 9.4, 8.73], [10.14, 8.56, 2.39], [7.24, 7.07, 0.67], [5.79, 12.9, 9.85], [7.11, 12.04, 13.34], [7.55, 4.86, 10.81], [7.64, 1.12, 11.57], [14.6, 9.9, 11.49], [9.41, 14.39, 0.77], [0.97, 11.04, 2.26], [12.44, 0.36, 3.66], [9.97, 5.61, 14.85], [7.56, 12.4, 3.59], [13.03, 3.37, 0.83], [10.72, 3.16, 12.35], [14.0, 12.21, 5.18], [11.58, 6.9, 5.66], [13.65, 8.49, 3.24], [2.54, 3.29, 5.09], [13.3, 14.86, 0.1], [14.46, 1.97, 6.76], [0.35, 2.37, 10.39], [7.28, 1.35, 2.76], [8.84, 9.15, 5.94], [2.22, 7.54, 3.04], [1.37, 4.51, 13.43], [8.22, 5.62, 7.1], [11.37, 5.21, 9.27], [3.36, 10.66, 12.01], [13.91, 4.49, 3.94]], "Te": [[5.57, 3.8, 13.68], [11.68, 11.68, 9.08], [4.99, 13.87, 1.27], [10.22, 3.94, 3.56], [7.09, 14.41, 6.82], [11.05, 12.72, 12.86], [11.14, 9.62, 11.22], [5.67, 10.11, 1.19], [13.77, 13.6, 9.27], [10.44, 1.76, 6.62], [1.81, 1.39, 0.85], [5.6, 4.79, 3.37], [4.33, 7.22, 13.17], [4.6, 7.47, 6.62], [3.42, 11.77, 6.47], [9.82, 0.17, 8.85], [2.7, 0.32, 8.2], [11.18, 8.99, 14.13], [6.54, 8.42, 11.96], [0.6, 8.16, 14.31], [4.59, 1.56, 2.03], [3.96, 3.44, 10.61], [1.93, 13.64, 0.15], [6.39, 1.97, 7.79], [12.08, 0.64, 10.38], [1.91, 14.11, 4.41], [8.7, 10.15, 9.94], [0.33, 6.31, 6.93], [5.75, 9.49, 3.98], [12.8, 9.64, 7.61], [10.33, 12.64, 6.19], [4.26, 6.44, 9.19], [13.28, 6.08, 12.77], [2.4, 4.75, 0.81], [2.3, 10.49, 14.3], [14.35, 12.69, 14.04], [5.49, 10.0, 7.2], [1.05, 0.4, 11.85], [14.69, 6.22, 9.67]]}}, "density": {"method": "The volume that VASP's r²SCAN+rVV10 gave after the learned potential's quench.", "known_error": "It was about 4% under the measured density in 32 chalcogenide glasses and films.", "g_per_cm3": 5.38}, "thermal_conductivity": {"method": "Calculated by the harmonic theory of Allen and Feldman, in r²SCAN+rVV10 without spin, by our plane-wave PAW DFT code. That relaxed the cell's atoms again at its volume, to 0.003 eV/Å, and found its force constants by perturbation theory, at 300 eV and Γ. They were interpolated to 4×4×4 wavevectors. The long-ranged forces of the Born charges are left out in this cell, where the filled and empty levels at that k-point, which may be a defect's, lie within 0.5 eV, and the levels there are smeared by 0.05 eV. A mode's diffusivity sums its couplings to the others by the heat flux, and we gave that sum's delta function a Gaussian's standard deviation of 0.29 meV, which is four spacings of the lower half of the modes. The modes have Bose–Einstein statistics, and the structure is frozen at every temperature. Anharmonicity, the long free paths of sound waves, any electrons' heat and a film's interfaces are left out.", "known_error": "It usually reads low, and it failed its check on changes. For about 35 chalcogenide glasses and films at room temperature, it gave a median of about 0.75 of the measured value, and 0.6 to 1.15 for eight in ten. Most bulk selenides read about 0.7, as did Ge₂Sb₂Te₅, the best-measured film, while one laboratory's films and two Te-rich glasses mostly read high. It followed the changes among bulk Ge–Ga–Se glasses, but among like tellurides it did worse than assuming none. Other temperatures are unchecked, and many such glasses soften or crystallise below 600 K.", "cautions": ["Some of these results are doubtful; see the notes after them."], "at_300_k_w_per_m_k": 0.137, "along_x_y_and_z_at_300_k_w_per_m_k": [0.123, 0.143, 0.145], "by_temperature_w_per_m_k": {"100 K": 0.128, "150 K": 0.133, "200 K": 0.135, "250 K": 0.136, "300 K": 0.137, "400 K": 0.137, "500 K": 0.138, "600 K": 0.138}, "notes_on_the_results": {"cautions": ["In this cell, some interpolated modes away from Γ are imaginary, and are left out."]}}, "run_times": ["r²SCAN+rVV10 relaxation, perturbation theory and Allen–Feldman sums in our DFT code (103 atoms): 3,037 s on 16 vCPUs (AMD EPYC)."]}